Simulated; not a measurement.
{"formula": "BaIrIn6", "space_group": "P4/mmm", "property": "orbital make-up of the electronic states", "method": {"name": "r²SCAN, with Löwdin's projections of the states", "program": "our DFT code", "known_error": "In our tests on 61 crystals, our DFT code and VASP agreed within 0.05 eV on a centre and 1 point on a share nine times in ten, but another choice of orbitals often changes a share by 10 to 60% of itself, and typically moves a centre by 0.1 eV, or by 0.3 for an early metal's d and 0.7 for a metal's p."}, "notes": ["Our DFT code projects the states on free atoms' orbitals, made orthogonal by Löwdin's method, and our own script averages over energy, so counts and shares are approximate.", "A shell's centre is the mean energy of the middle 80% of its filled states, over all its element's atoms, and its marks are the means around their 10% and 90% points. Its count includes its share of the bonds, so a formally empty shell has one too.", "Energies are from the Fermi level, and states are counted down to −12 eV, or −17 for Ba 5p, In 5s and In 5p. A shell may have gaps between its marks, so its centre is a mean and needn't be a level. Weight in a distant band can pull a mark far out, and the centre too.", "Densities of states are of both spins, and are converged to about 5%, except beside narrow peaks and in dips. Those at the Fermi level are averaged over about 0.1 eV, so beside a steep edge they take in its tail.", "The rest of the states lies in shells that aren't named, such as most elements' outer s, or in no orbital, as between the atoms. Most metals' empty p shells aren't projected on, so their neighbours' counts and shares take in part of that weight.", "The empty d shell of Ba is projected on for the shares, and not for the counts.", "The d shell of Ba is wide enough to take in part of the neighbours' states, so its weight at the Fermi level can be too high.", "These states are calculated without spin–orbit coupling, which would split Ba 5p, In 5p and Ir 5d."], "values": {"filled_shells": {"Ba 5p": {"electrons_per_atom": 5.9, "centre_eV": -13.97, "lower_mark_eV": -14.1, "upper_mark_eV": -13.5}, "Ir 5d": {"electrons_per_atom": 8.2, "centre_eV": -2.18, "lower_mark_eV": -3.9, "upper_mark_eV": -0.9}, "In 5s": {"electrons_per_atom": 1.1, "centre_eV": -5.73, "lower_mark_eV": -8.5, "upper_mark_eV": -2.1}, "In 5p": {"electrons_per_atom": 2.1, "centre_eV": -3.03, "lower_mark_eV": -7.6, "upper_mark_eV": -0.6}}, "states_at_the_fermi_level_per_eV_per_atom": 0.35, "mean_states_per_eV_per_atom_in_ranges_from_the_fermi_level": {"−1.5 to 0 eV": 0.61, "−0.3 to 0 eV": 0.37, "0 to 0.3 eV": 0.35, "0 to 1.5 eV": 0.29}, "shares_at_the_fermi_level_percent": {"In 5p": 60, "Ba 5d": 14, "Ir 5d": 13, "In 5s": 8, "the rest": 4}, "states_at_the_fermi_level_per_eV_per_atom_of_its_element": {"Ba 5d": 0.4, "Ir 5d": 0.36, "In 5s": 0.037, "In 5p": 0.28}}, "structure": {"cell": {"a": 4.713, "c": 9.451}, "sites": [["Ba", "1a", 0, 0, 0], ["Ir", "1b", 0, 0, 0.5], ["In", "2h", 0.5, 0.5, 0.1493], ["In", "4i", 0, 0.5, 0.3424]], "relaxed_in": "r²SCAN", "starting_structure": "a calculated one from the Alexandria database"}, "ground_state": {"method": "r²SCAN", "program": "our DFT code", "energy_above_hull_meV_per_atom": 29, "magnetic_order": "none"}, "notes_on_the_results": {"notes": ["Within 1.5 eV of the Fermi level the density of states, per eV and atom and averaged over about 0.1 eV, is highest (0.86) at −1.40 eV. Within 1.5 eV of the Fermi level it is lowest (0.19) at +1.25 eV."]}, "run_times": {"this_property": ["Our DFT code, r²SCAN single point with density of states, 2 runs (8 atoms, 256 k-points, 1,372-point k-mesh for the density of states): 15 to 19 s each on 16 vCPUs (AMD EPYC).", "Of these, the runs added for the analysis of the shells (methods run: r²SCAN) used 5.1 vCPU-minutes.", "Of these, the runs added for the analysis of the Fermi level (methods run: r²SCAN) used 4.0 vCPU-minutes.", "A calculation may also rest on runs that weren't added for it."]}}